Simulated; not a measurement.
{"formula": "La2CuRhO6", "space_group": "P2_1/c", "property": "relaxed structure and formation energy", "method": {"name": "r²SCAN", "program": "dft", "known_error": "On oxides and halides in our tests, it missed measured formation enthalpies by 0.07 eV per atom and volumes by 1% on average. Its competing phases and elements may have used any of our builds. Put on one zero, their energies agreed within 0.13 meV per atom in nine of ten, but about one magnetic run in fifty ended in another state."}, "notes": ["A learned potential took the relaxation's first steps, and DFT finished it. No distortion of lower symmetry was looked for, except any that an order of spins or orbitals brings, so the crystal may be unstable against one.", "The hull is built from a list of measured and predicted phases of these elements, in the same method. Most of those were relaxed by a learned potential and then loosely by DFT, which in a few left the potential's cell as it was.", "In our tests the cohesive energies of 22 transition metals missed by 0.4 eV per atom on average, and a compound carries its elements' errors in proportion.", "A label such as O1 counts that element's sites, in the structure's order.", "The formation energy is relative to double hcp La, fcc Cu, fcc Rh and O₂ molecules.", "The relaxed crystal is itself among the listed phases, one from the Materials Project.", "r²SCAN binds monovalent Cu in oxides too weakly against divalent Cu and the metal, by about 0.1 eV for each Cu atom in our test against measurement. So it makes Cu₂O unstable against CuO and Cu, though the real one is stable.", "Without a U, r²SCAN can turn an insulating oxide or halide with moments into a metal.", "The calculation leaves out spin–orbit coupling, which is strong on Rh, and can change or remove the moments, and with them the order and any gap.", "r²SCAN can give a metal moments that are too large, or that the real one lacks, and can choose the wrong order."], "caution": "Some of these results are doubtful; see the notes after them.", "structure": {"cell": {"a": 5.547, "b": 5.619, "c": 9.614, "beta": 125.3}, "sites": [["La", "4e", 0.2594, 0.0489, 0.7497], ["Cu", "2a", 0, 0, 0], ["Rh", "2d", 0.5, 0, 0.5], ["O", "4e", 0.1651, 0.0158, 0.2491], ["O", "4e", 0.2499, 0.7056, 0.0441], ["O", "4e", 0.3404, 0.2084, 0.0451]], "relaxed_in": "r²SCAN", "before_relaxation": {"source": "a calculated one from the Materials Project", "space_group": "P2_1/c", "cell": {"a": 5.614, "b": 5.847, "c": 9.598, "beta": 125.58}, "sites": [["La", "4e", 0.2635, 0.0619, 0.7497], ["Cu", "2a", 0, 0, 0], ["Rh", "2d", 0.5, 0, 0.5], ["O", "4e", 0.152, 0.0287, 0.2478], ["O", "4e", 0.2526, 0.695, 0.0486], ["O", "4e", 0.3597, 0.2095, 0.0505]]}}, "values": {"formation_energy_eV_per_atom": -2.329, "energy_above_hull_meV_per_atom": 0, "cohesive_energy_eV_per_atom": 5.75, "band_gap_eV": 0.0, "states_at_fermi_level_per_eV_per_atom": 0.03, "unenhanced_sommerfeld_coefficient_mJ_per_K2_per_mol_of_atoms": 0.08, "density_g_per_cm3": 7.34, "volume_Å3_per_atom": 12.23, "magnetic_order": "ferromagnetic", "kind_of_order_is_decided_in_this_method": true, "net_moment_μB_per_formula_unit": 2.0, "dimensions_of_bonding": 3, "is_polar": false, "nearest_neighbours_Å": {"Cu–O": 2.01, "Rh–O": 2.02, "La–O": 2.39}, "neighbours": {"La": "8 O at 2.39 to 2.76 Å [2 more O at 3.21 to 3.22 Å]", "Cu": "6 O (2 at 2.01 and 4 at 2.04 Å) [CuO₆ octahedron]", "Rh": "6 O (4 at 2.02 and 2 at 2.03 Å) [RhO₆ octahedron]", "O1": "1 Cu at 2.01 Å, 1 Rh at 2.02 Å (Cu–O–Rh 153°) and 2 La at 2.39 and 2.50 Å", "O2": "1 Rh at 2.03 Å, 1 Cu at 2.04 Å (Rh–O–Cu 152°) and 3 La (1 at 2.42, 1 at 2.65 and 1 at 2.74 Å)", "O3": "1 Rh at 2.02 Å, 1 Cu at 2.04 Å (Rh–O–Cu 152°) and 3 La (1 at 2.42, 1 at 2.64 and 1 at 2.76 Å)"}, "shortest_distances_of_other_pairs_Å": {"La–Cu": 3.2, "La–Rh": 3.21, "La–La": 3.87, "Cu–Rh": 3.92}, "lowest_mixture_of_other_formulas": [{"formula": "LaCu2O4", "space_group": "C2/c", "share_of_atoms": 0.35, "formation_energy_eV_per_atom": -1.852, "structure_is_from": "the Materials Project"}, {"formula": "LaRhO3", "space_group": "Pnma", "share_of_atoms": 0.333, "formation_energy_eV_per_atom": -2.389, "structure_is_from": "the Materials Project"}, {"formula": "La5Rh2O12", "space_group": "C2/m", "share_of_atoms": 0.317, "formation_energy_eV_per_atom": -2.791, "structure_is_from": "Alexandria"}], "energy_above_that_mixture_meV_per_atom": 0}, "notes_on_the_results": {"notes": ["The states at the Fermi level are averaged over about 0.1 eV. Its bands overlap so little that this average may be what gives it most of them, so they and the Sommerfeld coefficient are only rough.", "Through its 8 O, La shares faces with 1 Cu and 1 Rh, edges with 4 La, 2 Cu and 2 Rh, and corners with 6 La, 1 Cu and 1 Rh. Through its 6 O, Cu shares faces with 2 La, edges with 4 La, and corners with 2 La and 6 Rh. Through its 6 O, Rh shares faces with 2 La, edges with 4 La, and corners with 2 La and 6 Cu.", "Another structure of this formula, one built by analogy with a form of La₂CuSnO₆, in space group P2_1/m, is level with the crystal, and has nearly the same volume.", "Any gap is under 0.05 eV, as the valence and conduction bands touch or nearly do."]}, "run_times": {"relaxation_and_ground_state": ["The learned potential PET-MAD, first guess at the structure, which DFT may not use (20 atoms): 13 s on 4 vCPUs (AMD EPYC).", "r²SCAN single point, 24 runs: from 12 s (20 atoms, 36 k-points, spin-polarised) to 3.5 min (40 atoms, 54 k-points, spin-polarised, light settings) on 4 vCPUs, summing to 32 min.", "r²SCAN single point, 3 runs (40 atoms, spin-polarised): from 30 s (54 k-points, light settings) to 2.8 min (196 k-points) on 16 vCPUs, summing to 4.0 min.", "r²SCAN relaxation, 2 runs (20 atoms, 72 k-points, spin-polarised): 50 s (6 steps) and 92 s (4 steps) on 4 vCPUs (Intel Xeon 6975P-C).", "r²SCAN relaxation (40 atoms, 36 k-points, spin-polarised, 4 steps): 57 s on 16 vCPUs (AMD EPYC).", "r²SCAN single point (20 atoms, 120 k-points, spin-polarised, light settings): 1.8 min on 4 vCPUs (AMD EPYC 9R45).", "r²SCAN single point (40 atoms, 60 k-points, spin-polarised, light settings): 89 s on 16 vCPUs (AMD EPYC).", "r²SCAN single point with band energies (20 atoms, 392 k-points, bands at 263 k-points, spin-polarised): 5 s on one H100 GPU.", "r²SCAN single point with band energies, 3 runs (20 atoms, 392 k-points, spin-polarised): from 62 s (bands at 5 k-points) to 2.5 min (bands at 20 k-points) on 4 vCPUs, summing to 4.8 min.", "Together these used 4.4 vCPU-hours and 5 s of an H100."]}}